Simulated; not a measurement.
{"pair": "He–Ga", "atomic_numbers": [2, 31], "series": ["Short-range repulsion between He and another atom", "Short-range repulsion between Ga and another atom"], "about": "The energy of two neutral atoms as they're pushed together, over that of the separate atoms in the same method. It sets how an ion scatters and slows in plasma etching, sputtering and implantation. Each value is that of the lowest electronic state found with the nuclei at rest. A real collision can be too fast to stay in that state, and can eject electrons, and in a solid the neighbours change the last few eV.", "method": "All-electron calculations in PySCF, spin-unrestricted, with scalar relativity (spin-free X2C), Gaussian nuclei, density fitting and no spin–orbit coupling. The basis is Dyall's uncontracted all-electron triple-zeta one, to which we added even-tempered diffuse functions, and d and f functions in its gaps. It has no counterpoise correction. Of the functionals, r²SCAN is the main one, and only ωB97M-V has a term for dispersion.", "search": "At each distance r²SCAN searched the spins and the numbers of filled σ, π, δ and φ orbitals, in the like double-zeta basis, with real orbitals and the symmetry C2v. It moved one electron at a time, tried the neighbouring distances' configurations and orbitals, and tried opposite spins on the two atoms. The other methods ranked up to twelve of its configurations within 2 eV of its lowest, in that basis. Its own lowest few and each of theirs were then run in the triple-zeta basis, where each method gives its lowest. They all start from r²SCAN's orbitals, so they can miss a state that it puts higher or lacks, as where Hartree–Fock would part the two spins further, or slide into another of the same symmetry. No solution's stability was tested, so one may be a saddle point, and too high. For each free atom, up to eight within 2 eV were run in every method. A d-block atom was also run from every high-spin filling of its s and d orbitals, and of their hybrids. Under about 100 eV, Hartree–Fock then made a like search of its own for the pair, and gives the lower of its two results. MP2 and CCSD(T) weren't run on that search's states.", "correlated_methods": "CCSD(T) is unrestricted MP2 in the triple-zeta basis, plus the difference between CCSD(T) and MP2 in the double-zeta one, without its highest empty orbitals. For the pair it's the lowest over the configurations that are lowest in r²SCAN, ωB97M-V or MP2. A run with an amplitude over 0.6 has broken down, and isn't counted, for the pair or for an atom. CCSD(T) also needs the same Hartree–Fock determinant in both bases. So under 100 eV it isn't given where a jump in the difference between their MP2 correlation energies suggests otherwise, as at about 0.2% of points. MP2 and CCSD(T) correlate all 33 electrons.", "formulas": "ZBL, Kr–C and Molière aren't calculations of this pair. They're the general screened Coulomb formulas that simulators of sputtering and implantation use, with the last two on Firsov's screening length, as in SDTrimSP's manual (Mutzke et al., report IPP 2019-02).", "numerical_checks": "A sample of 89 pairs was searched again, about twice as widely. Atoms with open d shells are the hardest to search, and there is one such atom in 39 of those pairs, and two in 14. Of the sample's 1845 distances, the second search was over 0.05 eV lower at 5 (at worst by 0.08 eV, for Mg–La at 2.2 Å, or 4% of its energy of 2.11 eV), and the first at 4 (at worst by 0.12 eV, for Br–Zr at 2 Å, or 7.1% of its energy of -1.67 eV). At 24 test geometries of 12 pairs, a much finer grid, exact integrals on the same density, and dropping fewer nearly dependent functions each moved r²SCAN's repulsion by at most 0.004 eV, and at most 0.7%.", "lab_check": "This sort of pair hasn't been checked against measurements, which we have only for pairs of noble gases. Pairs of noble gases missed our check against 26 curves of 14 pairs, which were fitted to the scattering of fast beams between 1954 and 1974, and mostly come from one review (Leonas, Sov. Phys. Usp. 15, 266 (1973)). At the middles of those curves, from 0.4 to 78 eV, r²SCAN's closest approach is off by a mean 5.4% (the mark was 5%, the signed mean is +3.7% and the worst 13%), CCSD(T)'s by 5.4% and the ZBL formula's by 9.7%. In its changes between pairs, of a mean 0.61 Å, r²SCAN is off by 21% (the mark was a third), with the right sign in 219 of the 222 over 0.1 Å.", "free_atoms_in_r²SCAN": {"He": {"spin": 0, "highest_filled_level_eV": -16.54}, "Ga": {"spin": 1, "highest_filled_level_eV": -3.18}}, "energies_eV": [{"distance_Å": 0.07, "r²SCAN": 7600.3, "LDA": 7600.4, "PBE0": 7600.2, "ωB97M-V": 7601.0, "Hartree–Fock": 7599.7, "MP2": 7600.3, "CCSD(T)": 7600.0, "ZBL": 7745.6, "Kr–C": 7862.1, "Molière": 7481.7}, {"distance_Å": 0.1, "r²SCAN": 4461.0, "LDA": 4460.5, "PBE0": 4460.8, "ωB97M-V": 4461.5, "Hartree–Fock": 4460.3, "MP2": 4461.0, "CCSD(T)": 4460.7, "ZBL": 4559.1, "Kr–C": 4617.9, "Molière": 4407.7}, {"distance_Å": 0.125, "r²SCAN": 3120.1, "LDA": 3119.2, "PBE0": 3119.8, "ωB97M-V": 3120.5, "Hartree–Fock": 3119.4, "MP2": 3120.2, "CCSD(T)": 3119.8, "ZBL": 3191.2, "Kr–C": 3228.6, "Molière": 3087.8}, {"distance_Å": 0.15, "r²SCAN": 2281.3, "LDA": 2280.4, "PBE0": 2281.1, "ωB97M-V": 2281.8, "Hartree–Fock": 2280.5, "MP2": 2281.5, "CCSD(T)": 2281.1, "ZBL": 2343.9, "Kr–C": 2371.9, "Molière": 2271.6}, {"distance_Å": 0.2, "r²SCAN": 1313.2, "LDA": 1312.8, "PBE0": 1313.1, "ωB97M-V": 1313.6, "Hartree–Fock": 1312.0, "MP2": 1313.4, "CCSD(T)": 1312.9, "ZBL": 1387.4, "Kr–C": 1411.3, "Molière": 1356.5}, {"distance_Å": 0.25, "r²SCAN": 806.7, "LDA": 806.7, "PBE0": 806.8, "ωB97M-V": 807.2, "Hartree–Fock": 805.3, "MP2": 806.9, "CCSD(T)": 806.4, "ZBL": 889.8, "Kr–C": 914.1, "Molière": 885.8}, {"distance_Å": 0.3, "r²SCAN": 523.4, "LDA": 523.4, "PBE0": 523.4, "ωB97M-V": 523.8, "Hartree–Fock": 521.9, "MP2": 523.5, "CCSD(T)": 523.0, "ZBL": 601.7, "Kr–C": 625.7, "Molière": 615.2}, {"distance_Å": 0.35, "r²SCAN": 356.8, "LDA": 356.7, "PBE0": 356.8, "ωB97M-V": 357.3, "Hartree–Fock": 355.6, "MP2": 356.9, "CCSD(T)": 356.5, "ZBL": 422.9, "Kr–C": 445.3, "Molière": 446.8}, {"distance_Å": 0.4, "r²SCAN": 254.1, "LDA": 253.8, "PBE0": 254.2, "ωB97M-V": 254.7, "Hartree–Fock": 253.3, "MP2": 254.3, "CCSD(T)": 254.0, "ZBL": 306.3, "Kr–C": 326.1, "Molière": 335.6}, {"distance_Å": 0.45, "r²SCAN": 187.6, "LDA": 187.2, "PBE0": 187.8, "ωB97M-V": 188.3, "Hartree–Fock": 187.3, "MP2": 187.9, "CCSD(T)": 187.8, "ZBL": 227.3, "Kr–C": 244.3, "Molière": 258.5}, {"distance_Å": 0.5, "r²SCAN": 142.3, "LDA": 141.6, "PBE0": 142.6, "ωB97M-V": 142.9, "Hartree–Fock": 142.4, "MP2": 142.7, "CCSD(T)": 142.7, "ZBL": 172.1, "Kr–C": 186.3, "Molière": 203.2}, {"distance_Å": 0.6, "r²SCAN": 85.42, "LDA": 84.32, "PBE0": 85.64, "ωB97M-V": 85.86, "Hartree–Fock": 86.4, "MP2": 85.72, "CCSD(T)": 85.82, "ZBL": 103.5, "Kr–C": 113.3, "Molière": 131.0}, {"distance_Å": 0.7, "r²SCAN": 52.21, "LDA": 51.24, "PBE0": 52.47, "ωB97M-V": 52.63, "Hartree–Fock": 53.6, "MP2": 52.42, "CCSD(T)": 52.61, "ZBL": 65.44, "Kr–C": 72.12, "Molière": 87.82}, {"distance_Å": 0.8, "r²SCAN": 32.24, "LDA": 31.43, "PBE0": 32.47, "ωB97M-V": 32.59, "Hartree–Fock": 33.41, "MP2": 32.39, "CCSD(T)": 32.54, "ZBL": 42.98, "Kr–C": 47.58, "Molière": 60.46}, {"distance_Å": 0.9, "r²SCAN": 20.19, "LDA": 19.52, "PBE0": 20.39, "ωB97M-V": 20.49, "Hartree–Fock": 21.07, "MP2": 20.32, "CCSD(T)": 20.42, "ZBL": 29.06, "Kr–C": 32.32, "Molière": 42.41}, {"distance_Å": 1.0, "r²SCAN": 12.89, "LDA": 12.33, "PBE0": 13.06, "ωB97M-V": 13.15, "Hartree–Fock": 13.56, "MP2": 13.02, "CCSD(T)": 13.08, "ZBL": 20.12, "Kr–C": 22.46, "Molière": 30.17}, {"distance_Å": 1.1, "r²SCAN": 8.43, "LDA": 7.943, "PBE0": 8.569, "ωB97M-V": 8.645, "Hartree–Fock": 8.961, "MP2": 8.568, "CCSD(T)": 8.596, "ZBL": 14.19, "Kr–C": 15.91, "Molière": 21.69}, {"distance_Å": 1.2, "r²SCAN": 5.653, "LDA": 5.22, "PBE0": 5.766, "ωB97M-V": 5.834, "Hartree–Fock": 6.094, "MP2": 5.801, "CCSD(T)": 5.806, "ZBL": 10.17, "Kr–C": 11.45, "Molière": 15.73}, {"distance_Å": 1.3, "r²SCAN": 3.885, "LDA": 3.493, "PBE0": 3.976, "ωB97M-V": 4.036, "Hartree–Fock": 4.269, "MP2": 4.039, "CCSD(T)": 4.029, "ZBL": 7.396, "Kr–C": 8.346, "Molière": 11.49}, {"distance_Å": 1.4, "r²SCAN": 2.728, "LDA": 2.37, "PBE0": 2.8, "ωB97M-V": 2.852, "Hartree–Fock": 3.073, "MP2": 2.881, "CCSD(T)": 2.865, "ZBL": 5.443, "Kr–C": 6.146, "Molière": 8.443}, {"distance_Å": 1.5, "r²SCAN": 1.95, "LDA": 1.621, "PBE0": 2.004, "ωB97M-V": 2.048, "Hartree–Fock": 2.264, "MP2": 2.094, "CCSD(T)": 2.077, "ZBL": 4.051, "Kr–C": 4.565, "Molière": 6.236}, {"distance_Å": 1.6, "r²SCAN": 1.413, "LDA": 1.109, "PBE0": 1.45, "ωB97M-V": 1.487, "Hartree–Fock": 1.696, "MP2": 1.542, "CCSD(T)": 1.526, "ZBL": 3.046, "Kr–C": 3.416, "Molière": 4.627}, {"distance_Å": 1.8, "r²SCAN": 0.759, "LDA": 0.504, "PBE0": 0.77, "ωB97M-V": 0.792, "Hartree–Fock": 0.98, "MP2": 0.847, "CCSD(T)": 0.84, "ZBL": 1.771, "Kr–C": 1.945, "Molière": 2.576}, {"distance_Å": 2.0, "r²SCAN": 0.413, "LDA": 0.205, "PBE0": 0.405, "ωB97M-V": 0.417, "Hartree–Fock": 0.572, "MP2": 0.46, "CCSD(T)": 0.458, "ZBL": 1.065, "Kr–C": 1.127, "Molière": 1.452}, {"distance_Å": 2.2, "r²SCAN": 0.224, "LDA": 0.059, "PBE0": 0.206, "ωB97M-V": 0.211, "Hartree–Fock": 0.331, "MP2": 0.241, "CCSD(T)": 0.242, "ZBL": 0.659, "Kr–C": 0.662, "Molière": 0.827}, {"distance_Å": 2.4, "r²SCAN": 0.12, "LDA": -0.006, "PBE0": 0.099, "ωB97M-V": 0.101, "Hartree–Fock": 0.188, "MP2": 0.12, "CCSD(T)": 0.122, "ZBL": 0.419, "Kr–C": 0.392, "Molière": 0.475}, {"distance_Å": 2.6, "r²SCAN": 0.064, "LDA": -0.031, "PBE0": 0.043, "ωB97M-V": 0.043, "Hartree–Fock": 0.105, "MP2": 0.055, "CCSD(T)": 0.057, "ZBL": 0.272, "Kr–C": 0.234, "Molière": 0.274}, {"distance_Å": 2.8, "r²SCAN": 0.035, "LDA": -0.035, "PBE0": 0.015, "ωB97M-V": 0.015, "Hartree–Fock": 0.058, "MP2": 0.021, "CCSD(T)": 0.023, "ZBL": 0.18, "Kr–C": 0.141, "Molière": 0.16}], "closest_approach": {"about": "The turning point of a head-on collision with that energy in the centre-of-mass frame, by interpolating each method's energies.", "values": [{"energy_eV": 1, "distance_Å": {"r²SCAN": 1.71, "LDA": 1.627, "PBE0": 1.717, "ωB97M-V": 1.726, "Hartree–Fock": 1.793, "MP2": 1.744, "CCSD(T)": 1.741, "ZBL": 2.026, "Kr–C": 2.045, "Molière": 2.132}, "formulas'_errors_in_%_of_r²SCAN's_distance": {"ZBL": 18.4, "Kr–C": 19.5, "Molière": 24.7}, "of_the_methods_but_Hartree–Fock": {"spread_in_%_of_r²SCAN's_distance": 6.9, "against_ZBL": "all stop the atoms closer together"}}, {"energy_eV": 3, "distance_Å": {"r²SCAN": 1.373, "LDA": 1.339, "PBE0": 1.38, "ωB97M-V": 1.385, "Hartree–Fock": 1.408, "MP2": 1.388, "CCSD(T)": 1.386, "ZBL": 1.605, "Kr–C": 1.645, "Molière": 1.748}, "formulas'_errors_in_%_of_r²SCAN's_distance": {"ZBL": 17.0, "Kr–C": 19.9, "Molière": 27.3}, "of_the_methods_but_Hartree–Fock": {"spread_in_%_of_r²SCAN's_distance": 3.6, "against_ZBL": "all stop the atoms closer together"}}, {"energy_eV": 10, "distance_Å": {"r²SCAN": 1.059, "LDA": 1.047, "PBE0": 1.063, "ωB97M-V": 1.065, "Hartree–Fock": 1.073, "MP2": 1.062, "CCSD(T)": 1.063, "ZBL": 1.205, "Kr–C": 1.242, "Molière": 1.345}, "formulas'_errors_in_%_of_r²SCAN's_distance": {"ZBL": 13.8, "Kr–C": 17.3, "Molière": 27.0}, "of_the_methods_but_Hartree–Fock": {"spread_in_%_of_r²SCAN's_distance": 1.6, "against_ZBL": "all stop the atoms closer together"}}, {"energy_eV": 30, "distance_Å": {"r²SCAN": 0.815, "LDA": 0.81, "PBE0": 0.817, "ωB97M-V": 0.818, "Hartree–Fock": 0.823, "MP2": 0.816, "CCSD(T)": 0.817, "ZBL": 0.892, "Kr–C": 0.92, "Molière": 1.002}, "formulas'_errors_in_%_of_r²SCAN's_distance": {"ZBL": 9.4, "Kr–C": 12.9, "Molière": 22.9}, "of_the_methods_but_Hartree–Fock": {"spread_in_%_of_r²SCAN's_distance": 1.0, "against_ZBL": "all stop the atoms closer together"}}, {"energy_eV": 100, "distance_Å": {"r²SCAN": 0.568, "LDA": 0.566, "PBE0": 0.569, "ωB97M-V": 0.569, "Hartree–Fock": 0.57, "MP2": 0.569, "CCSD(T)": 0.569, "ZBL": 0.607, "Kr–C": 0.627, "Molière": 0.667}, "formulas'_errors_in_%_of_r²SCAN's_distance": {"ZBL": 6.8, "Kr–C": 10.3, "Molière": 17.3}, "of_the_methods_but_Hartree–Fock": {"spread_in_%_of_r²SCAN's_distance": 0.5, "against_ZBL": "all stop the atoms closer together"}}, {"energy_eV": 300, "distance_Å": {"r²SCAN": 0.3748, "LDA": 0.3747, "PBE0": 0.3748, "ωB97M-V": 0.3751, "Hartree–Fock": 0.3743, "MP2": 0.3749, "CCSD(T)": 0.3747, "ZBL": 0.4034, "Kr–C": 0.4141, "Molière": 0.421}, "formulas'_errors_in_%_of_r²SCAN's_distance": {"ZBL": 7.6, "Kr–C": 10.5, "Molière": 12.3}, "of_the_methods_but_Hartree–Fock": {"spread_in_%_of_r²SCAN's_distance": 0.1, "against_ZBL": "all stop the atoms closer together"}}, {"energy_eV": 1000, "distance_Å": {"r²SCAN": 0.2272, "LDA": 0.2272, "PBE0": 0.2272, "ωB97M-V": 0.2273, "Hartree–Fock": 0.2271, "MP2": 0.2272, "CCSD(T)": 0.2272, "ZBL": 0.2362, "Kr–C": 0.239, "Molière": 0.2349}, "formulas'_errors_in_%_of_r²SCAN's_distance": {"ZBL": 3.9, "Kr–C": 5.2, "Molière": 3.4}, "of_the_methods_but_Hartree–Fock": {"spread_in_%_of_r²SCAN's_distance": 0.0, "against_ZBL": "all stop the atoms closer together"}}, {"energy_eV": 3000, "distance_Å": {"r²SCAN": 0.128, "LDA": 0.128, "PBE0": 0.128, "ωB97M-V": 0.128, "Hartree–Fock": 0.128, "MP2": 0.128, "CCSD(T)": 0.128, "ZBL": 0.1298, "Kr–C": 0.1307, "Molière": 0.1272}, "formulas'_errors_in_%_of_r²SCAN's_distance": {"ZBL": 1.4, "Kr–C": 2.1, "Molière": -0.6}, "of_the_methods_but_Hartree–Fock": {"spread_in_%_of_r²SCAN's_distance": 0.0, "against_ZBL": "all stop the atoms closer together"}}]}, "momentum_transfer_cross_section": {"about": "The classical scattering integral of 1 − cos θ over the impact area, at that energy in the centre-of-mass frame, by our own quadrature. A calculated curve counts only where it's positive, so the pair's attraction is left out. The nuclear stopping is the energy that the moving atom loses to one at rest, integrated over the impact area, and so is that area times half its loss in a head-on collision. It's for the elements' mean masses, and leaves out electronic stopping.", "values": [{"energy_eV": 100, "area_Å²": {"r²SCAN": 1.3, "LDA": 1.29, "PBE0": 1.31, "ωB97M-V": 1.31, "Hartree–Fock": 1.32, "MP2": 1.31, "CCSD(T)": 1.31, "ZBL": 1.5, "Kr–C": 1.6, "Molière": 1.87}, "formulas'_errors_in_%_of_r²SCAN's_area": {"ZBL": 15.2, "Kr–C": 22.8, "Molière": 43.0}, "nuclear_stopping": {"He on Ga": {"energy_in_the_laboratory_eV": 106, "eV_Å²": {"r²SCAN": 14.2, "ZBL": 16.3}}, "Ga on He": {"energy_in_the_laboratory_eV": 1842, "eV_Å²": {"r²SCAN": 247.0, "ZBL": 284.0}}}}, {"energy_eV": 300, "area_Å²": {"r²SCAN": 0.609, "LDA": 0.608, "PBE0": 0.61, "ωB97M-V": 0.611, "Hartree–Fock": 0.609, "MP2": 0.61, "CCSD(T)": 0.61, "ZBL": 0.7, "Kr–C": 0.744, "Molière": 0.807}, "formulas'_errors_in_%_of_r²SCAN's_area": {"ZBL": 15.0, "Kr–C": 22.0, "Molière": 32.4}, "nuclear_stopping": {"He on Ga": {"energy_in_the_laboratory_eV": 317, "eV_Å²": {"r²SCAN": 19.8, "ZBL": 22.8}}, "Ga on He": {"energy_in_the_laboratory_eV": 5526, "eV_Å²": {"r²SCAN": 346.0, "ZBL": 397.0}}}}, {"energy_eV": 1000, "area_Å²": {"r²SCAN": 0.234, "LDA": 0.234, "PBE0": 0.234, "ωB97M-V": 0.234, "Hartree–Fock": 0.234, "MP2": 0.234, "CCSD(T)": 0.234, "ZBL": 0.263, "Kr–C": 0.273, "Molière": 0.272}, "formulas'_errors_in_%_of_r²SCAN's_area": {"ZBL": 12.1, "Kr–C": 16.5, "Molière": 16.1}, "nuclear_stopping": {"He on Ga": {"energy_in_the_laboratory_eV": 1057, "eV_Å²": {"r²SCAN": 25.4, "ZBL": 28.5}}, "Ga on He": {"energy_in_the_laboratory_eV": 18419, "eV_Å²": {"r²SCAN": 443.0, "ZBL": 497.0}}}}, {"energy_eV": 3000, "area_Å²": {"r²SCAN": 0.0851, "LDA": 0.0851, "PBE0": 0.0851, "ωB97M-V": 0.0851, "Hartree–Fock": 0.085, "MP2": 0.0851, "CCSD(T)": 0.0851, "ZBL": 0.0898, "Kr–C": 0.0915, "Molière": 0.088}, "formulas'_errors_in_%_of_r²SCAN's_area": {"ZBL": 5.5, "Kr–C": 7.6, "Molière": 3.4}, "nuclear_stopping": {"He on Ga": {"energy_in_the_laboratory_eV": 3172, "eV_Å²": {"r²SCAN": 27.7, "ZBL": 29.2}}, "Ga on He": {"energy_in_the_laboratory_eV": 55258, "eV_Å²": {"r²SCAN": 483.0, "ZBL": 509.0}}}}]}, "electronic_states": {"about": "In r²SCAN. The screening is the energy as a share of the bare nuclei's repulsion. The spin is the excess of electrons with one spin over those with the other, or 2S. Where S² is well over S(S + 1), the determinant mixes several spin states, and its spin needn't be the true ground state's. Other methods' spins are given where their lowest configuration's differs. A dipole is positive if the second atom's end is. The next configuration's energy is over the lowest's, and is given only where one that was run lies within 1 eV. It has to differ in its numbers of σ, π, δ or φ electrons, or of doubly filled orbitals.", "values": [{"distance_Å": 0.07, "screening": 0.596, "electrons": "15 σ, 14 π, 4 δ", "spin": 3, "S²": 3.75, "highest_filled_level_eV": -6.09, "dipole_D": -0.08, "starts_tried": 10}, {"distance_Å": 0.1, "screening": 0.5, "electrons": "15 σ, 14 π, 4 δ", "spin": 3, "S²": 3.75, "highest_filled_level_eV": -6.04, "dipole_D": -0.01, "starts_tried": 11}, {"distance_Å": 0.125, "screening": 0.437, "electrons": "15 σ, 14 π, 4 δ", "spin": 3, "S²": 3.75, "highest_filled_level_eV": -6.0, "dipole_D": 0.06, "starts_tried": 11}, {"distance_Å": 0.15, "screening": 0.383, "electrons": "15 σ, 14 π, 4 δ", "spin": 3, "S²": 3.75, "highest_filled_level_eV": -5.94, "dipole_D": 0.12, "starts_tried": 10}, {"distance_Å": 0.2, "screening": 0.294, "electrons": "15 σ, 14 π, 4 δ", "spin": 3, "S²": 3.75, "highest_filled_level_eV": -5.83, "dipole_D": 0.15, "next_configuration_eV": 0.85, "starts_tried": 10}, {"distance_Å": 0.25, "screening": 0.226, "electrons": "15 σ, 14 π, 4 δ", "spin": 3, "S²": 3.75, "highest_filled_level_eV": -5.77, "dipole_D": 0.12, "next_configuration_eV": 0.72, "starts_tried": 10}, {"distance_Å": 0.3, "screening": 0.176, "electrons": "15 σ, 14 π, 4 δ", "spin": 3, "S²": 3.75, "highest_filled_level_eV": -5.73, "dipole_D": 0.06, "next_configuration_eV": 0.67, "starts_tried": 10}, {"distance_Å": 0.35, "screening": 0.14, "electrons": "15 σ, 14 π, 4 δ", "spin": 3, "S²": 3.75, "highest_filled_level_eV": -5.69, "dipole_D": -0.02, "next_configuration_eV": 0.64, "starts_tried": 10}, {"distance_Å": 0.4, "screening": 0.114, "electrons": "15 σ, 14 π, 4 δ", "spin": 3, "S²": 3.75, "highest_filled_level_eV": -5.63, "dipole_D": -0.13, "next_configuration_eV": 0.58, "starts_tried": 10}, {"distance_Å": 0.45, "screening": 0.0946, "electrons": "15 σ, 14 π, 4 δ", "spin": 3, "S²": 3.75, "highest_filled_level_eV": -5.53, "dipole_D": -0.26, "next_configuration_eV": 0.46, "starts_tried": 10}, {"distance_Å": 0.5, "screening": 0.0797, "electrons": "15 σ, 14 π, 4 δ", "spin": 3, "S²": 3.75, "highest_filled_level_eV": -5.4, "dipole_D": -0.41, "spin_in_other_methods": {"LDA": 1, "ωB97M-V": 1}, "next_configuration_eV": 0.28, "starts_tried": 10}, {"distance_Å": 0.6, "screening": 0.0574, "electrons": "16 σ, 13 π, 4 δ", "spin": 1, "S²": 0.76, "highest_filled_level_eV": -4.76, "dipole_D": -2.87, "spin_in_other_methods": {"Hartree–Fock": 3}, "next_configuration_eV": 0.19, "starts_tried": 9}, {"distance_Å": 0.7, "screening": 0.0409, "electrons": "16 σ, 13 π, 4 δ", "spin": 1, "S²": 0.76, "highest_filled_level_eV": -4.44, "dipole_D": -3.13, "spin_in_other_methods": {"Hartree–Fock": 3}, "next_configuration_eV": 0.67, "starts_tried": 9}, {"distance_Å": 0.8, "screening": 0.0289, "electrons": "16 σ, 13 π, 4 δ", "spin": 1, "S²": 0.76, "highest_filled_level_eV": -4.19, "dipole_D": -3.14, "starts_tried": 10}, {"distance_Å": 0.9, "screening": 0.0204, "electrons": "16 σ, 13 π, 4 δ", "spin": 1, "S²": 0.76, "highest_filled_level_eV": -4.01, "dipole_D": -3.04, "starts_tried": 9}, {"distance_Å": 1.0, "screening": 0.0144, "electrons": "16 σ, 13 π, 4 δ", "spin": 1, "S²": 0.76, "highest_filled_level_eV": -3.85, "dipole_D": -2.89, "starts_tried": 9}, {"distance_Å": 1.1, "screening": 0.0104, "electrons": "16 σ, 13 π, 4 δ", "spin": 1, "S²": 0.76, "highest_filled_level_eV": -3.71, "dipole_D": -2.69, "starts_tried": 9}, {"distance_Å": 1.2, "screening": 0.0076, "electrons": "16 σ, 13 π, 4 δ", "spin": 1, "S²": 0.76, "highest_filled_level_eV": -3.59, "dipole_D": -2.47, "starts_tried": 7}, {"distance_Å": 1.3, "screening": 0.00566, "electrons": "16 σ, 13 π, 4 δ", "spin": 1, "S²": 0.76, "highest_filled_level_eV": -3.48, "dipole_D": -2.23, "starts_tried": 7}, {"distance_Å": 1.4, "screening": 0.00428, "electrons": "16 σ, 13 π, 4 δ", "spin": 1, "S²": 0.76, "highest_filled_level_eV": -3.38, "dipole_D": -1.98, "starts_tried": 6}, {"distance_Å": 1.5, "screening": 0.00328, "electrons": "16 σ, 13 π, 4 δ", "spin": 1, "S²": 0.76, "highest_filled_level_eV": -3.31, "dipole_D": -1.74, "starts_tried": 6}, {"distance_Å": 1.6, "screening": 0.00253, "electrons": "16 σ, 13 π, 4 δ", "spin": 1, "S²": 0.76, "highest_filled_level_eV": -3.26, "dipole_D": -1.5, "starts_tried": 6}, {"distance_Å": 1.8, "screening": 0.00153, "electrons": "16 σ, 13 π, 4 δ", "spin": 1, "S²": 0.76, "highest_filled_level_eV": -3.19, "dipole_D": -1.09, "starts_tried": 6}, {"distance_Å": 2.0, "screening": 0.000925, "electrons": "16 σ, 13 π, 4 δ", "spin": 1, "S²": 0.76, "highest_filled_level_eV": -3.16, "dipole_D": -0.76, "starts_tried": 6}, {"distance_Å": 2.2, "screening": 0.000551, "electrons": "16 σ, 13 π, 4 δ", "spin": 1, "S²": 0.76, "highest_filled_level_eV": -3.15, "dipole_D": -0.51, "next_configuration_eV": 0.8, "starts_tried": 6}, {"distance_Å": 2.4, "screening": 0.000323, "electrons": "16 σ, 13 π, 4 δ", "spin": 1, "S²": 0.76, "highest_filled_level_eV": -3.16, "dipole_D": -0.34, "next_configuration_eV": 0.54, "starts_tried": 6}, {"distance_Å": 2.6, "screening": 0.000188, "electrons": "16 σ, 13 π, 4 δ", "spin": 1, "S²": 0.76, "highest_filled_level_eV": -3.16, "dipole_D": -0.22, "next_configuration_eV": 0.36, "starts_tried": 6}, {"distance_Å": 2.8, "screening": 0.000109, "electrons": "16 σ, 13 π, 4 δ", "spin": 1, "S²": 0.76, "highest_filled_level_eV": -3.17, "dipole_D": -0.14, "next_configuration_eV": 0.24, "starts_tried": 6}]}, "convergence_with_the_basis": [{"distance_Å": 0.125, "r²SCAN_eV": {"double_zeta": 3124.6, "triple_zeta": 3120.1, "quadruple_zeta": 3119.5}, "triple_over_quadruple_in_%": 0.0}, {"distance_Å": 0.4, "r²SCAN_eV": {"double_zeta": 256.2, "triple_zeta": 254.1, "quadruple_zeta": 253.6}, "triple_over_quadruple_in_%": 0.2}, {"distance_Å": 0.8, "r²SCAN_eV": {"double_zeta": 32.5, "triple_zeta": 32.24, "quadruple_zeta": 32.2}, "triple_over_quadruple_in_%": 0.1}, {"distance_Å": 1.4, "r²SCAN_eV": {"double_zeta": 2.759, "triple_zeta": 2.728, "quadruple_zeta": 2.723}, "triple_over_quadruple_in_%": 0.2}], "against_VASP": {"about": "How close VASP's PAW files can come. These are other runs than those above: r²SCAN without spin and with Fermi smearing of 0.3 eV, for the pair and its atoms, so that both codes treat spin and occupations alike. The values are free energies. VASP had its PBE-made files, a cubic box of 11 Å and the stated cutoff. Its error is against PySCF with all electrons, and includes those of its frozen cores, its overlapping spheres, its cutoff and its box, and that of PySCF's basis. The box's reached 3.5% in tests with Cs, at 3 eV. VASP's error is given as a percentage only where the all-electron repulsion is over 3 eV. A null is a run that didn't converge or finish, as VASP's may not where its spheres overlap far.", "values": [{"distance_Å": 0.45, "all_electrons_eV": 188.2, "VASP_eV": {"He and Ga at 400 eV": 106.2, "He and Ga_d at 400 eV": 247.3, "He_GW and Ga_sv_GW at 900 eV": 298.2}, "error_in_%": {"He and Ga at 400 eV": -43.6, "He and Ga_d at 400 eV": 31.4, "He_GW and Ga_sv_GW at 900 eV": 58.4}}, {"distance_Å": 0.5, "all_electrons_eV": 142.7, "VASP_eV": {"He and Ga at 400 eV": 85.67, "He and Ga_d at 400 eV": 187.0, "He_GW and Ga_sv_GW at 900 eV": 213.3}, "error_in_%": {"He and Ga at 400 eV": -40.0, "He and Ga_d at 400 eV": 31.0, "He_GW and Ga_sv_GW at 900 eV": 49.4}}, {"distance_Å": 0.6, "all_electrons_eV": 85.58, "VASP_eV": {"He and Ga at 400 eV": 55.92, "He and Ga_d at 400 eV": 107.5, "He_GW and Ga_sv_GW at 900 eV": 111.0}, "error_in_%": {"He and Ga at 400 eV": -34.7, "He and Ga_d at 400 eV": 25.7, "He_GW and Ga_sv_GW at 900 eV": 29.7}}, {"distance_Å": 0.7, "all_electrons_eV": 52.37, "VASP_eV": {"He and Ga at 400 eV": 36.83, "He and Ga_d at 400 eV": 61.37, "He_GW and Ga_sv_GW at 900 eV": 60.42}, "error_in_%": {"He and Ga at 400 eV": -29.7, "He and Ga_d at 400 eV": 17.2, "He_GW and Ga_sv_GW at 900 eV": 15.4}}, {"distance_Å": 0.8, "all_electrons_eV": 32.37, "VASP_eV": {"He and Ga at 400 eV": 24.66, "He and Ga_d at 400 eV": 34.79, "He_GW and Ga_sv_GW at 900 eV": 34.71}, "error_in_%": {"He and Ga at 400 eV": -23.8, "He and Ga_d at 400 eV": 7.5, "He_GW and Ga_sv_GW at 900 eV": 7.2}}, {"distance_Å": 0.9, "all_electrons_eV": 20.3, "VASP_eV": {"He and Ga at 400 eV": 16.8, "He and Ga_d at 400 eV": 20.11, "He_GW and Ga_sv_GW at 900 eV": 20.92}, "error_in_%": {"He and Ga at 400 eV": -17.3, "He and Ga_d at 400 eV": -0.9, "He_GW and Ga_sv_GW at 900 eV": 3.1}}, {"distance_Å": 1.0, "all_electrons_eV": 13.0, "VASP_eV": {"He and Ga at 400 eV": 11.63, "He and Ga_d at 400 eV": 12.35, "He_GW and Ga_sv_GW at 900 eV": 13.13}, "error_in_%": {"He and Ga at 400 eV": -10.5, "He and Ga_d at 400 eV": -5.0, "He_GW and Ga_sv_GW at 900 eV": 1.0}}, {"distance_Å": 1.1, "all_electrons_eV": 8.526, "VASP_eV": {"He and Ga at 400 eV": 8.186, "He and Ga_d at 400 eV": 8.187, "He_GW and Ga_sv_GW at 900 eV": 8.564}, "error_in_%": {"He and Ga at 400 eV": -4.0, "He and Ga_d at 400 eV": -4.0, "He_GW and Ga_sv_GW at 900 eV": 0.5}}, {"distance_Å": 1.2, "all_electrons_eV": 5.742, "VASP_eV": {"He and Ga at 400 eV": 5.844, "He and Ga_d at 400 eV": 5.711, "He_GW and Ga_sv_GW at 900 eV": 5.772}, "error_in_%": {"He and Ga at 400 eV": 1.8, "He and Ga_d at 400 eV": -0.5, "He_GW and Ga_sv_GW at 900 eV": 0.5}}, {"distance_Å": 1.3, "all_electrons_eV": 3.968, "VASP_eV": {"He and Ga at 400 eV": 4.199, "He and Ga_d at 400 eV": 4.051, "He_GW and Ga_sv_GW at 900 eV": 3.994}, "error_in_%": {"He and Ga at 400 eV": 5.8, "He and Ga_d at 400 eV": 2.1, "He_GW and Ga_sv_GW at 900 eV": 0.6}}, {"distance_Å": 1.4, "all_electrons_eV": 2.808, "VASP_eV": {"He and Ga at 400 eV": 3.009, "He and Ga_d at 400 eV": 2.883, "He_GW and Ga_sv_GW at 900 eV": 2.829}}, {"distance_Å": 1.5, "all_electrons_eV": 2.028, "VASP_eV": {"He and Ga at 400 eV": 2.144, "He and Ga_d at 400 eV": 2.076, "He_GW and Ga_sv_GW at 900 eV": 2.04}}, {"distance_Å": 1.6, "all_electrons_eV": 1.49, "VASP_eV": {"He and Ga at 400 eV": 1.53, "He and Ga_d at 400 eV": 1.514, "He_GW and Ga_sv_GW at 900 eV": 1.499}}]}, "run_times": ["a free atom's levels in PySCF, in r²SCAN and then Hartree–Fock, to choose its frozen core, 2 runs (1 atoms): 2 to 3 s each on 16 vCPUs (AMD EPYC).", "all-electron runs of a free atom in PySCF: a search of its configurations in r²SCAN, and then LDA, PBE0, ωB97M-V, Hartree–Fock, MP2 and CCSD(T), 2 runs (1 atoms): 6 to 53 s each on 16 vCPUs (AMD EPYC).", "all-electron runs of the pair at each distance in PySCF: a search of its configurations in r²SCAN, and then LDA, PBE0, ωB97M-V, Hartree–Fock, MP2 and CCSD(T) (2 atoms): 2,502 s on 16 vCPUs (AMD EPYC).", "a search of the pair's configurations, in all-electron Hartree–Fock in PySCF (2 atoms): 79 s on 16 vCPUs (Intel Xeon).", "all-electron r²SCAN single points without spin in PySCF, of the pair and its atoms (2 atoms): 24 s on 16 vCPUs (AMD EPYC)."]}